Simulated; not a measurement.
{"material": "amorphous Hf₆₂La₃₈ oxide", "family": "amorphous high-κ oxides", "design": {"base": "Hf", "second": "La", "second_percent": 38, "third": null, "third_percent": 0, "fourth": null, "fourth_percent": 0, "nitrogen": 0}, "nominal_atomic_percent": {"Hf": 22.06, "La": 13.52, "O": 64.41}, "method": "The learned potential PET-MAD-S 1.6 cooled 6 melts of about 103 atoms (starting temperature 4300 to 4500 K) at 96 to 99 K/ps, with its pressure corrected to DFT's, to 45% of their starting temperature, and then to 300 K in a few ps. r²SCAN+rVV10 then relaxed each glass's atoms and volume at 0 K. Springs kept the hot anions from pairing. So fast a quench leaves more disorder than a real glass has, and the composition may really crystallise or unmix. VASP then calculated the cells in r²SCAN+rVV10 at one k-point, without spin. A cell counts as relaxed if no force is over 0.15 eV/Å. A learned potential proposes how the ions follow a strain or a field, and directions in which it slides are pinned. That can leave one cell's modulus a fifth too high. The moduli are Voigt's averages, an upper bound. Neighbours are counted within 1.32 times the cation's usual distance to its three nearest anions, and their means are over the cations. The mean bond length averages each kind of bond's median. The formation energy is from the elements' crystals and molecules, whose runs had their own cutoff and k-meshes, with no correction. The electrons' responses are plain r²SCAN's. The spectrum is of independent electrons on a finer mesh, with the empty bands raised by HSE06's shift. Tauc's line is fitted where α is 30,000 to 200,000 per cm, and no gap is given where it ends well below the cells' lowest transitions. The index is at 633 nm, from ε∞ in a finite field, with that spectrum's dispersion.", "check_against_measurements": {"summary": "Against measurements on dense films and bulk glasses of oxides and oxynitrides, this method's mean error, and its root-mean-square error in a change, were: density 1% low and 5% (45 cases); Young's modulus 18% low and 21% (29 cases); index 1% high and 3% (34 cases); dielectric constant κ 3% low and 37% (76 cases); Tauc gap 13% low and 23% (31 cases, and 1 with no value). Over amorphous materials of all sorts, they were 1% high and 2% for 50 bond lengths, and 1% high and 13% for 53 coordination numbers. No formation energy or thermal conductivity was compared.", "properties": {"density": {"bar": "met", "least_change_taken_as_resolved": "12%"}, "Young's modulus": {"bar": "missed, with an error in a change of 21% (23% among films), against a bar of 11% and 64% for predicting no change", "least_change_taken_as_resolved": "26%"}, "refractive index": {"bar": "missed, with an error in a change of 4.1% among films, against a bar of 3.5% and 19% for predicting no change", "least_change_taken_as_resolved": "7%"}, "dielectric constant κ": {"bar": "missed, with an error in a change of 37% (45% among films), against a bar of 15% and 90% for predicting no change", "least_change_taken_as_resolved": "57%"}, "Tauc gap": {"bar": "missed, with an error in a change of 23%, against a bar of 9% and 39% for predicting no change", "least_change_taken_as_resolved": "26%"}, "mean bond length": {"bar": "missed, with an error in a change of 2.7% among films, against a bar of 2% and 22% for predicting no change", "least_change_taken_as_resolved": "4%"}, "mean coordination number": {"bar": "missed, with an error in a change of 13% (15% among films), against a bar of 10% and 69% for predicting no change", "least_change_taken_as_resolved": "17%"}}}, "known_limit": "In the comparison with measurements, five of nine films with much La or Zr had a calculated κ of 1.6 to 1.8 times the measured one, though two of LaLuO₃ had a third too little. So a rise in κ that comes from adding either may not be real.", "density_g_per_cm3": {"mean": 8.075, "standard_error": 0.04, "cells": 6}, "youngs_modulus_gpa": {"mean": 109.067, "standard_error": 3.716, "cells": 6}, "refractive_index": {"mean": 2.067, "standard_error": 0.007, "cells": 4}, "static_dielectric_constant": {"mean": 22.079, "standard_error": 1.437, "cells": 4}, "tauc_gap_ev": {"mean": 5.435, "standard_error": 0.031, "cells": 4}, "mean_coordination": {"mean": 6.464, "standard_error": 0.04, "cells": 6}, "mean_bond_length_angstrom": {"mean": 2.261, "standard_error": 0.002, "cells": 6}, "formation_energy_ev_per_atom": {"mean": -3.756, "standard_error": 0.004, "cells": 6}, "reuss_lower_bound_on_youngs_modulus_gpa": 91.997, "neighbours": {"Hf": {"O": {"number": 5.971, "median_distance_angstrom": 2.083}}, "La": {"O": {"number": 7.262, "median_distance_angstrom": 2.498}}, "O": {"Hf": {"number": 2.04, "median_distance_angstrom": 2.083}, "La": {"number": 1.533, "median_distance_angstrom": 2.498}}}, "spectrum": {"note": "Near and below the gap it includes the defect states that so fast a quench leaves.", "photon_energy_ev": [4.4, 4.9, 5.4, 5.9, 6.4, 6.9, 7.4, 7.9, 8.4], "epsilon_2": [0.0, 0.0, 0.036, 0.353, 1.309, 2.991, 4.36, 4.856, 5.019]}, "notes_on_the_results": {"remarks": ["HSE06's highest filled and lowest empty levels at Γ, which may be a defect's, lie 5.12, 5.10, 5.22, 5.47 eV apart in the cells. It puts the six levels on each side of the gap 1.13 eV further apart, on average, than r²SCAN does.", "Tauc's line is fitted to the cells' mean r²SCAN spectrum of independent electrons, raised by that much, where α is 30,000 to 200,000 cm⁻¹. α first reaches 10,000 cm⁻¹ at 5.60 eV and 100,000 cm⁻¹ at 6.20 eV.", "The cells' own indices are 2.075, 2.068, 2.046, 2.078, and those cells' mean density is 8.051 g/cm³."]}, "run_times": ["melt and quench on the learned potential PET-MAD-S 1.6 (with VASP's single points, to correct its pressure), 4 runs (101 to 104 atoms): 6,205 to 7,041 s each on 4 vCPUs (AMD EPYC).", "r²SCAN+rVV10 relaxation in VASP, 6 runs (101 to 104 atoms): 483 to 1,782 s each on 16 vCPUs (AMD EPYC, Intel Xeon).", "r²SCAN response to a field in VASP, 4 runs (101 to 104 atoms): 1,799 to 3,819 s each on 16 vCPUs (AMD EPYC, Intel Xeon).", "r²SCAN+rVV10 force constants in VASP, 4 runs (101 to 104 atoms): 1,276 to 2,203 s each on 16 vCPUs (AMD EPYC, Intel Xeon).", "r²SCAN+rVV10 elastic constants in VASP, 6 runs (101 to 104 atoms): 1,831 to 4,080 s each on 16 vCPUs (AMD EPYC, Intel Xeon).", "HSE06 levels in VASP, 4 runs (101 to 104 atoms): 395 to 624 s each on 16 vCPUs (AMD EPYC, Intel Xeon).", "r²SCAN optical spectrum in VASP, 4 runs (101 to 104 atoms): 821 to 1,471 s each on 16 vCPUs (AMD EPYC, Intel Xeon).", "melt and quench on the learned potential PET-MAD-S 1.6, 2 runs (104 atoms): 5,482 to 7,684 s each on 4 vCPUs (AMD EPYC, Intel Xeon)."]}